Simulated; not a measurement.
{"formula": "C3H4N4Na2O7", "space_group": "C2/c", "property": "band gap", "method": {"name": "HSE06, without phonons or spin–orbit coupling, but for the values that name the coupling", "program": "dft", "known_error": "In our tests on 150 semiconductors to which it gave 1 to 4 eV, HSE06 missed the measured gap by 0.3 eV on average, and was up to about 1 eV too narrow in ionic ones."}, "notes": ["HSE06's band edges were sought on its k-mesh, at points where the ground state's bands lie at or near their edges, and where its own levels pointed to a narrower gap. So a place that symmetry doesn't fix is usually taken from those bands, and is only rough.", "Coordinates of k are in the reciprocal axes of the conventional cell."], "caution": "The crystal's structure or ground state is in some doubt; see the notes after the results.", "values": {"band_gap_eV": 2.81, "gap_type": "indirect, but nearly direct", "valence_top_at": "Γ", "conduction_bottom_at": "near k = (1, 0.36, 0)", "least_direct_gap_eV": 2.82, "least_direct_gap_at": "near k = (1, 0.36, 0)", "band_gap_with_spin_orbit_eV": 2.81}, "structure": {"cell": {"a": 17.16, "b": 6.474, "c": 16.945, "beta": 119.62}, "sites": [["Na", "4e", 0, 0.0588, 0.25], ["Na", "4e", 0, 0.578, 0.25], ["Na", "8f", 0.2035, 0.3385, 0.364], ["C", "8f", 0.0021, 0.2449, 0.057], ["C", "8f", 0.0734, 0.3039, 0.1452], ["C", "8f", 0.1405, 0.3561, 0.121], ["O", "8f", 0.0582, 0.1795, 0.689], ["O", "8f", 0.0763, 0.3128, 0.2205], ["O", "8f", 0.1046, 0.168, 0.4061], ["O", "8f", 0.1398, 0.162, 0.5488], ["O", "8f", 0.1427, 0.3651, 0.8889], ["O", "8f", 0.226, 0.023, 0.8565], ["O", "8f", 0.2444, 0.0648, 0.7391], ["N", "8f", 0.0271, 0.264, 0.9926], ["N", "8f", 0.0842, 0.1887, 0.4673], ["N", "8f", 0.1095, 0.3307, 0.0305], ["N", "8f", 0.2257, 0.4251, 0.1769], ["H", "8f", 0.0296, 0.2078, 0.6229], ["H", "8f", 0.1183, 0.1349, 0.7054], ["H", "8f", 0.1409, 0.3547, 0.9462], ["H", "8f", 0.171, 0.2381, 0.8852]], "relaxed_in": "r²SCAN+rVV10", "starting_structure": "a measured one from the Crystallography Open Database"}, "ground_state": {"method": "r²SCAN+rVV10", "program": "dft", "energy_above_hull_meV_per_atom": 461, "band_gap_eV": 2.1, "magnetic_order": "none"}, "notes_on_the_results": {"notes": ["Spin–orbit coupling doesn't change the gap in r²SCAN on this structure, and so is taken not to change HSE06's.", "The remaining notes are on the crystal's structure and ground state.", "Its volume ends 5% smaller than in the measured structure from which it began."]}, "run_times": {"this_property": ["HSE06 single point with band energies (80 atoms, 15 k-points, bands at 7 k-points): 53 s on 32 vCPUs (AMD EPYC).", "r²SCAN single point, 2 runs (80 atoms): 13 s (24 k-points) and 19 s (72 k-points) on 16 vCPUs (AMD EPYC).", "r²SCAN single point with band energies, 2 runs (80 atoms, 24 k-points): 24 s (bands at 30 k-points) and 41 s (bands at 38 k-points) on 16 vCPUs (AMD EPYC).", "r²SCAN+SOC single point with band energies (80 atoms, 24 k-points, with a search for the band edges over many further k-points): 52 s on 16 vCPUs (AMD EPYC).", "Together these used 68 vCPU-minutes.", "Of these, the runs added for a study of the band edges with spin–orbit coupling (methods run: r²SCAN, r²SCAN+SOC) used 40 vCPU-minutes.", "A calculation may also rest on runs that weren't added for it."]}}